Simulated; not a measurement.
{"formula": "LaY4Ag", "space_group": "P4/mmm", "property": "plasma frequency and Fermi velocity", "method": {"name": "r²SCAN", "program": "The DFT code and BoltzTraP2 26.3.1", "known_error": "In our tests on 28 metals, its plasma frequencies missed the measured ones by 13% in the median and were mostly too high, most of all in the magnets Fe and FeSn, at 1.7 and 2.6 times the measured."}, "notes": ["BoltzTraP2 interpolated the bands from 420 irreducible k-points. The sums over the Fermi surface are at 300 K, without spin–orbit coupling. The plasma frequency is Drude's, unscreened. All electrons are taken to have one mean free path λ, which isn't calculated. Correlations that make electrons heavier are left out.", "These are the figures of the magnetic order that is given, and can change much with that order."], "caution": "The crystal's structure or ground state is in some doubt; see the notes after the results.", "structure": {"cell": {"a": 3.69, "c": 13.523}, "sites": [["La", "1a", 0, 0, 0], ["Y", "2g", 0, 0, 0.3674], ["Y", "2h", 0.5, 0.5, 0.1862], ["Ag", "1d", 0.5, 0.5, 0.5]], "relaxed_in": "r²SCAN", "starting_structure": "a calculated one from the Alexandria database"}, "values": {"plasma_frequency_eV": 2.8, "rms_fermi_velocity_1e5_m_per_s": 3.34, "resistivity_times_mean_free_path_1e-16_ohm_m2": 22.2, "lowest_plasma_frequency_eV": 1.29, "highest_plasma_frequency_eV": 3.3, "resistivity_times_mean_free_path_along_best_axis_1e-16_ohm_m2": 16.2, "resistivity_times_mean_free_path_along_worst_axis_1e-16_ohm_m2": 85.2}, "ground_state": {"method": "r²SCAN", "program": "dft", "energy_above_hull_meV_per_atom": 33, "magnetic_order": "antiferromagnetic"}, "notes_on_the_results": {"notes": ["The plasma frequency is 3.30 eV in the ab plane and 1.29 along c, with a root mean square of 2.80. On their own k-mesh, these sums have 0.82 states per eV and atom at the Fermi level.", "The resistivity times λ is 16.2 × 10⁻¹⁶ Ω m² in the ab plane and 85.2 along c, with a harmonic mean of 22.2.", "The remaining notes are on the crystal's structure and ground state.", "DFT often gives a metal weak moments that the real one lacks, so this one's may not be real."]}, "run_times": {"this_property": ["r²SCAN single point with band energies, 7 runs (12 atoms, 242 k-points, spin-polarised): from 34 s (bands at 84 k-points) to 96 s (bands at 320 k-points) on 16 vCPUs (AMD EPYC), summing to 7.7 min.", "BoltzTraP2, band interpolation and Boltzmann transport, 4 runs (12 atoms): from 5 s (24 bands, 36 irreducible k-points) to 7 s (26 bands, 420 irreducible k-points) on 4 vCPUs (AMD EPYC), summing to 22 s.", "Together these used 2.1 vCPU-hours."]}}